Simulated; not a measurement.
{"material": "amorphous Ta₉₅Ge₅ oxide", "nominal_atomic_percent": {"Ge": 1.44, "O": 71.22, "Ta": 27.34}, "how_its_cells_were_made": "The learned potential PET-MAD-S 1.6 cooled 6 melts of about 100 atoms (starting temperature 3900 to 4400 K) at 87 to 97 K/ps, with its pressure corrected to DFT's, to 45% of their starting temperature, and then to 300 K in a few ps. VASP, in r²SCAN+rVV10 without spin, then relaxed each glass's atoms and volume at 0 K. Springs kept the hot anions from pairing. So fast a quench leaves more disorder than a real glass has, and the composition may really crystallise or unmix.", "cell": "Number 2 of 6. One cell's values scatter about the glass's.", "atoms_in_the_cell": {"Ge": 2, "O": 69, "Ta": 26}, "structure": {"method": "A learned potential's quench, last relaxed in r²SCAN+rVV10 by our DFT code.", "cubic_cell_side_angstrom": 11.0, "positions_angstrom": {"Ge": [[8.57, 7.79, 5.43], [10.19, 3.37, 7.46]], "O": [[10.15, 3.77, 10.86], [3.45, 9.24, 6.19], [2.59, 1.74, 7.58], [5.33, 10.03, 0.21], [0.79, 8.94, 6.24], [7.03, 8.19, 10.16], [10.05, 3.67, 3.98], [5.48, 4.82, 8.97], [0.24, 4.39, 8.42], [9.09, 6.66, 10.67], [2.86, 4.5, 9.67], [10.45, 5.56, 2.21], [0.68, 6.04, 10.65], [0.11, 10.96, 1.45], [8.2, 8.51, 7.03], [9.33, 9.33, 9.37], [8.27, 10.85, 2.47], [2.67, 7.69, 4.2], [5.88, 0.26, 3.67], [8.83, 9.11, 4.23], [1.2, 7.72, 1.53], [5.64, 8.88, 7.84], [3.21, 3.95, 5.69], [2.08, 0.04, 10.91], [3.26, 5.8, 1.0], [0.56, 10.98, 8.47], [4.0, 8.25, 1.61], [4.1, 1.38, 9.7], [3.24, 9.91, 8.69], [10.12, 0.64, 3.98], [6.08, 3.67, 6.37], [7.37, 6.83, 4.51], [8.71, 4.05, 6.88], [5.26, 2.79, 3.34], [1.44, 5.89, 6.04], [4.08, 6.64, 6.54], [8.69, 10.99, 7.26], [8.24, 2.64, 1.61], [10.76, 2.32, 2.01], [10.26, 7.08, 8.35], [4.62, 6.06, 3.68], [2.7, 1.56, 2.01], [1.48, 3.68, 1.09], [9.29, 0.77, 10.56], [5.92, 6.41, 1.01], [1.58, 2.88, 4.0], [6.6, 9.49, 5.33], [3.32, 10.3, 3.47], [6.91, 4.64, 2.64], [2.01, 5.39, 3.37], [6.81, 2.14, 10.79], [7.63, 2.19, 4.39], [7.88, 3.88, 9.39], [6.64, 0.05, 8.95], [6.5, 8.38, 2.39], [6.16, 0.81, 6.43], [1.24, 2.19, 10.07], [0.6, 9.32, 3.66], [5.25, 1.28, 1.43], [9.67, 8.46, 1.69], [3.98, 1.59, 4.95], [10.03, 6.91, 5.64], [5.15, 3.95, 0.58], [9.63, 2.15, 8.64], [2.08, 7.51, 8.09], [1.73, 0.41, 5.3], [0.3, 2.66, 6.33], [4.41, 7.26, 9.89], [7.51, 6.33, 8.0]], "Ta": [[6.29, 6.35, 2.98], [2.38, 0.49, 9.09], [4.33, 5.29, 10.46], [3.1, 5.74, 5.2], [0.99, 4.28, 10.17], [2.09, 2.22, 5.82], [3.81, 8.25, 7.71], [2.07, 9.59, 4.87], [4.12, 0.93, 3.09], [2.74, 7.09, 2.3], [8.56, 7.58, 9.11], [6.27, 2.99, 1.69], [10.51, 6.88, 0.98], [5.92, 2.2, 5.23], [5.48, 8.14, 0.24], [9.25, 2.13, 3.33], [7.05, 4.56, 7.88], [6.9, 10.13, 7.14], [5.63, 0.68, 10.39], [10.16, 10.02, 2.73], [7.07, 9.8, 3.5], [0.5, 7.26, 6.96], [0.68, 4.02, 2.87], [1.22, 1.47, 0.88], [9.75, 0.07, 8.8], [8.78, 2.61, 10.51]]}}, "density": {"method": "The volume that VASP's r²SCAN+rVV10 gave after the learned potential's quench.", "known_error": "It was 4% from the measured density (root mean square) in 45 oxide glasses and dense films.", "g_per_cm3": 7.43}, "thermal_conductivity": {"method": "Calculated by the harmonic theory of Allen and Feldman, in r²SCAN+rVV10 without spin, by our plane-wave PAW DFT code. That relaxed the cell's atoms again at its volume, to 0.003 eV/Å, and found its force constants by perturbation theory, at 500 eV and Γ. They were interpolated to 4×4×4 wavevectors, with the long-ranged forces of the Born charges. A mode's diffusivity sums its couplings to the others by the heat flux, and we gave that sum's delta function a Gaussian's standard deviation of 1.2 meV, which is four spacings of the lower half of the modes. The modes have Bose–Einstein statistics, and the structure is frozen at every temperature. Anharmonicity, the long free paths of sound waves, any electrons' heat and a film's interfaces are left out.", "known_error": "It usually reads low, and it failed its check on films. For about 55 bulk oxide glasses at room temperature, it gave a median 0.8 of the measured value, and 0.65 to 1.1 for eight in ten. About a quarter of those were measured as diffusivities, which we multiplied by our own heat capacities. For 19 oxide and nitride films the median was 0.8 too, but that range was 0.5 to 1.6, and it predicted the changes between one laboratory's films no better than assuming none. In–Zn and In–Ga–Zn oxides read 0.45 to 0.75, and no oxide of Hf or Zr could be checked. Other temperatures are nearly unchecked, and the cold values can be much lower still, as Si₃N₄'s was at 100 K.", "at_300_k_w_per_m_k": 0.701, "along_x_y_and_z_at_300_k_w_per_m_k": [0.739, 0.703, 0.66], "by_temperature_w_per_m_k": {"100 K": 0.371, "150 K": 0.497, "200 K": 0.586, "250 K": 0.651, "300 K": 0.701, "400 K": 0.767, "500 K": 0.807, "600 K": 0.833}}, "dielectric_response": {"method": "Perturbation theory in r²SCAN+rVV10 by our DFT code, on a shifted 2×2×2 mesh, with the ions' part from the harmonic modes at Γ. One soft mode can dominate that part in a cell.", "known_error": "These weren't themselves checked against measurements. In 356 oxide cells both constants were a median 2% above those of a method in VASP, whose static constant erred by about 25% against measured oxides. That one was 1.6 to 1.8 times too high for five of nine films with much La or Zr, and only 0.4 to 0.6 of the four highest measured constants, those of Nb₂O₅, SrTa₂O₆, LaLuO₃ and a bismuth borate.", "electronic_dielectric_constant": 4.33, "static_dielectric_constant": 21.6, "mean_born_charges_e": {"Ge": 3.97, "O": -2.53, "Ta": 6.4}}, "run_times": ["r²SCAN+rVV10 relaxation, perturbation theory with a field and Allen–Feldman sums in our DFT code (97 atoms): 665 s on 16 vCPUs (AMD EPYC)."]}